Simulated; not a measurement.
{"formula": "MgAlO(AsO4)", "space_group": "C2/c", "property": "electric field gradients and quadrupole couplings", "method": {"name": "r²SCAN", "program": "dft", "known_error": "In our tests on 74 crystals, 83 quadrupole couplings of various elements lay typically 10% from the measured ones, and within 25% four times in five, though small ones can be far off."}, "notes": ["The gradients are for atoms at rest. Vzz is the tensor's principal value of largest size. A coupling is the size of eQVzz/h, for the isotope's tabulated quadrupole moment Q (Stone, IAEA, INDC(NDS)-0833, 2021). A site's number counts its element's sites in the structure's order.", "The remaining notes are on the crystal's structure and ground state.", "The gap in r²SCAN is typically 20 to 30% too narrow, by our tests."], "caution": "Some of these results are doubtful; see the notes after them.", "values": {"sites": {"Mg": {"Vzz_1e21_V_per_m2": -3.56, "asymmetry": 0.62, "isotope": "25Mg", "quadrupole_coupling_size_MHz": 17.1, "highest_NQR_line_MHz": 4.82}, "Al": {"Vzz_1e21_V_per_m2": -5.94, "asymmetry": 0.21, "isotope": "27Al", "quadrupole_coupling_size_MHz": 21.1, "highest_NQR_line_MHz": 6.27}, "As": {"Vzz_1e21_V_per_m2": 2.08, "asymmetry": 0.88, "Vzz_axis": "at 43° to its shortest bond (to O)", "isotope": "75As", "quadrupole_coupling_size_MHz": 15.7, "highest_NQR_line_MHz": 8.79}, "O1": {"Vzz_1e21_V_per_m2": -4.81, "asymmetry": 0.89, "isotope": "17O", "quadrupole_coupling_size_MHz": 2.98, "highest_NQR_line_MHz": 0.801}, "O2": {"Vzz_1e21_V_per_m2": 13.1, "asymmetry": 0.13, "isotope": "17O", "quadrupole_coupling_size_MHz": 8.11, "highest_NQR_line_MHz": 2.43}, "O3": {"Vzz_1e21_V_per_m2": 13.3, "asymmetry": 0.35, "isotope": "17O", "quadrupole_coupling_size_MHz": 8.23, "highest_NQR_line_MHz": 2.41}}}, "structure": {"cell": {"a": 7.261, "b": 8.125, "c": 6.844, "beta": 117.35}, "sites": [["Mg", "4e", 0, 0.298, 0.25], ["Al", "4a", 0, 0, 0], ["As", "4e", 0, 0.6388, 0.25], ["O", "4e", 0, 0.0611, 0.25], ["O", "8f", 0.0101, 0.2426, 0.5528], ["O", "8f", 0.1939, 0.4988, 0.3536]], "relaxed_in": "r²SCAN", "starting_structure": "a calculated one from the Alexandria database"}, "ground_state": {"method": "r²SCAN", "program": "dft", "energy_above_hull_meV_per_atom": 54, "magnetic_order": "none"}, "notes_on_the_results": {"notes": ["By Löwdin's projections, As's p orbital along the axis of Vzz holds 0.67 electrons, and the two across it 0.66 each on average. These counts move charge from anions to cations, so they compare only between sites with like neighbours, and to about 0.03 electron. In our tests an imbalance of under 0.2 electron followed the gradient poorly.", "Where the asymmetry is near 1, Vzz's sign and axis say little."]}, "run_times": {"this_property": ["r²SCAN single point with electric field gradients (16 atoms, 243 k-points): 6 s on 16 vCPUs (AMD EPYC).", "r²SCAN single point (16 atoms, 243 k-points): 9 s on 16 vCPUs (AMD EPYC).", "Together these used 4.0 vCPU-minutes."]}}